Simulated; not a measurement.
{"formula": "CeCdTl", "space_group": "P6_3/mmc", "property": "magnetic ground state among collinear orders", "method": {"name": "r²SCAN", "program": "dft", "known_error": "On compounds of Ce, Yb and the actinides in our tests, it told rightly whether a magnet has a net moment or is an antiferromagnet in 29 of 41, and gave moments to 30 of 43 that have no magnetic order."}, "notes": ["The moments are spins alone, and a site's is that within a sphere whose radius is about 0.4 of its atom's shortest bond.", "The values with spin–orbit coupling rest on a further run, with no atom moved and the spins started along c. All the others leave it out. A small change in Ce's spin doesn't show that the coupling matters little.", "r²SCAN leaves the 4f electron of trivalent Ce at the Fermi level, which can make an insulator a metal. A partly filled 4f shell has several states in r²SCAN, and a calculation can end in one that is up to 0.1 eV per atom above the lowest.", "r²SCAN can give a metal moments that are too large, or that the real one lacks, and can choose the wrong order.", "The moment on Ce is the spin alone, without the orbital moment, which opposes the spin and is usually larger."], "caution": "Some of these results are doubtful; see the notes after them.", "values": {"magnetic_order": "antiferromagnetic", "kind_of_order_is_decided_in_this_method": true, "net_moment_μB_per_formula_unit": 0.0, "site_moments_μB": {"Ce": [1.26, -1.26]}, "with_spin_orbit": {"sizes_of_spin_moments_μB": {"Ce": 1.24}}, "without_it_on_the_same_k_points": {"sizes_of_spin_moments_μB": {"Ce": 1.26}}, "list_of_orders": [{"order": "spins opposed in none of the Ce–Ce pairs at 3.75 Å and 1/3 at 5.02 Å", "energy_meV_per_magnetic_atom": -6.1}, {"order": "the ground state's order (spins opposed in none of the Ce–Ce pairs at 3.75 Å and 2/3 at 5.02 Å)", "energy_meV_per_magnetic_atom": -5.9}, {"order": "parallel spins", "energy_meV_per_magnetic_atom": 0}, {"order": "spins opposed in half of the Ce–Ce pairs at 3.75 Å and none at 5.02 Å", "energy_meV_per_magnetic_atom": 30}, {"order": "spins opposed in all of the Ce–Ce pairs at 3.75 Å and none at 5.02 Å", "energy_meV_per_magnetic_atom": 47}]}, "structure": {"cell": {"a": 5.023, "c": 7.497}, "sites": [["Ce", "2a", 0, 0, 0], ["Cd", "2c", "1/3", "2/3", 0.25], ["Tl", "2d", "1/3", "2/3", 0.75]], "relaxed_in": "r²SCAN", "starting_structure": "a calculated one from the Materials Project"}, "ground_state": {"method": "r²SCAN", "program": "dft", "energy_above_hull_meV_per_atom": 45}, "notes_on_the_results": {"notes": ["By their coarse meshes of k-points, the list's energies can be several meV off.", "The crystal lies 45 meV per atom above another structure of this formula, one from OQMD in space group P6_3mc.", "Spins are parallel out to 3.75 Å, and opposed in 2/3 of the Ce–Ce pairs at 5.02 Å and in 2/3 at 6.27 Å. The spins form alternating (100) layers, 4.4 Å apart.", "This is the lowest state found from eight collinear starts. The list's distances and energies, per Ce, are from rougher runs with fewer k-points, on the structure relaxed from parallel spins. With the full k-points, and relaxed only where that promised a gain, this state lies 6.7 meV per Ce below parallel spins. Relaxing this order promised next to no gain, so its structure is the one to which the parallel start relaxed. The order that is lowest in the list ends 1.6 meV per Ce above this one. The list leaves out further states, from +33 up."]}}